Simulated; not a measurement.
{"formula": "Ta2FeAl3", "space_group": "P6_3/mmc", "property": "orbital make-up of the electronic states", "method": {"name": "r²SCAN, with Löwdin's projections of the states", "program": "our DFT code", "known_error": "In our tests on 61 crystals, our DFT code and VASP agreed within 0.05 eV on a centre and 1 point on a share nine times in ten, but another choice of orbitals often changes a share by 10 to 60% of itself, and typically moves a centre by 0.1 eV, or by 0.3 for an early metal's d and 0.7 for a metal's p."}, "notes": ["Our DFT code projects the states on free atoms' orbitals, made orthogonal by Löwdin's method, and our own script averages over energy, so counts and shares are approximate.", "A shell's centre is the mean energy of the middle 80% of its filled states, over all its element's atoms, and its marks are the means around their 10% and 90% points. Its count includes its share of the bonds, so a formally empty shell has one too.", "Energies are from the Fermi level, and states are counted down to −12 eV, or −17 for Ta 5d and Al 3p. A shell may have gaps between its marks, so its centre is a mean and needn't be a level. Weight in a distant band can pull a mark far out, and the centre too.", "Densities of states are of both spins, and are converged to about 5%, except beside narrow peaks and in dips. Those at the Fermi level are averaged over about 0.1 eV, so beside a steep edge they take in its tail.", "The rest of the states lies in shells that aren't named, such as most elements' outer s, or in no orbital, as between the atoms. Most metals' empty p shells aren't projected on, so their neighbours' counts and shares take in part of that weight.", "These states are calculated without spin–orbit coupling, which would split Ta 5d.", "The remaining notes are on the crystal's structure and ground state.", "r²SCAN can give a metal moments that are too large, or that the real one lacks, and can choose the wrong order."], "structure": {"cell": {"a": 5.058, "c": 8.041}, "sites": [["Ta", "4f", "1/3", "2/3", 0.0647], ["Fe", "2a", 0, 0, 0], ["Al", "6h", 0.8325, 0.665, 0.25]], "relaxed_in": "r²SCAN", "starting_structure": "a calculated one from the Open Quantum Materials Database"}, "values": {"filled_shells": {"Ta 5d": {"electrons_per_atom": 4.1, "centre_eV": -2.07, "lower_mark_eV": -5.0, "upper_mark_eV": -0.6}, "Fe 3d": {"electrons_per_atom": 6.8, "centre_eV": -2.36, "lower_mark_eV": -4.1, "upper_mark_eV": -0.7}, "Al 3p": {"electrons_per_atom": 2.4, "centre_eV": -3.94, "lower_mark_eV": -7.9, "upper_mark_eV": -1.3}}, "states_at_the_fermi_level_per_eV_per_atom": 0.36, "mean_states_per_eV_per_atom_in_ranges_from_the_fermi_level": {"−1.5 to 0 eV": 0.76, "−0.3 to 0 eV": 0.33, "0 to 0.3 eV": 0.55, "0 to 1.5 eV": 0.47}, "shares_at_the_fermi_level_percent": {"Ta 5d": 47, "Fe 3d": 29, "Al 3p": 15, "the rest": 9}, "states_at_the_fermi_level_per_eV_per_atom_of_its_element": {"Ta 5d": 0.5, "Fe 3d": 0.63, "Al 3p": 0.11}}, "ground_state": {"method": "r²SCAN", "program": "our DFT code", "energy_above_hull_meV_per_atom": 0, "magnetic_order": "antiferromagnetic"}, "notes_on_the_results": {"notes": ["Within 1.5 eV of the Fermi level the density of states, per eV and atom and averaged over about 0.1 eV, is highest (1.45) at −1.05 eV. It stays above half of that from −2.18 to −0.88 eV, which reaches beyond those 1.5 eV. Within 1.5 eV of the Fermi level it is lowest (0.33) at −0.10 eV."]}, "run_times": {"this_property": ["Our DFT code, r²SCAN single point with density of states (12 atoms, 320 k-points, 1,800-point k-mesh for the density of states, spin-polarised): 40 s on 16 vCPUs (AMD EPYC)."]}}